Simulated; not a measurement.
{"formula": "NiFeO(PO4)", "space_group": "Pnma", "property": "effective masses", "method": {"name": "r²SCAN+U without spin–orbit coupling or phonons, as the bare bands' conductivity masses, averaged over each edge's carriers at 300 K", "program": "The DFT code and BoltzTraP2 26.3.1"}, "notes": ["A carrier's mass is the harmonic mean over directions.", "The distance to the next band is the least at one k-point, among the states within 0.1 eV of the edge.", "The moments are held in their order, which a real crystal may have lost at 300 K. Another order, even of nearly the same energy, can halve or double a heavy mass.", "Values are capped at 50 mₑ. A heavier mass is only rough, and the interpolation's noise can make it far too light.", "These masses can depend strongly on the U, and with the same U two codes differed by a quarter in one of our tests. Real carriers in such a crystal may hop as small polarons, which are left out.", "Coordinates of k are in the reciprocal axes of the conventional cell.", "The remaining notes are on the crystal's structure and ground state.", "In our tests on oxides, the gap in r²SCAN with a U missed measured ones by 0.5 eV on average, and was about as often too wide as too narrow.", "r²SCAN+U can choose the wrong magnetic order, or give one to a crystal that really has none."], "caution": "Some of these results are doubtful; see the notes after them.", "structure": {"cell": {"a": 7.203, "b": 6.402, "c": 7.507}, "sites": [["Ni", "4a", 0, 0, 0], ["Fe", "4c", 0.1426, 0.25, 0.2924], ["P", "4c", 0.3699, 0.25, 0.8567], ["O", "4c", 0.0421, 0.25, 0.5268], ["O", "4c", 0.1923, 0.25, 0.9725], ["O", "4c", 0.3976, 0.25, 0.3535], ["O", "8d", 0.1327, 0.5568, 0.235]], "relaxed_in": "r²SCAN+U (U = 2.4 eV on Ni and 2.5 eV on Fe)", "starting_structure": "a measured one from the Crystallography Open Database"}, "values": {"electron_mass_mₑ": 17, "electron_masses_by_direction_mₑ": {"along b": 5.8, "along c": "over 50", "along a": "over 50"}, "electron_density_of_states_mass_mₑ": 25, "effective_density_of_conduction_states_at_300_K_per_cm3": 3.1e+21, "conduction_bottom_at": "near k = (0.45, 0.33, 0.45)", "distance_to_the_next_conduction_band_of_its_spin_eV": 0.0, "hole_mass_mₑ": 2.3, "hole_masses_by_direction_mₑ": {"along a": 1.6, "along b": 1.7, "along c": 14}, "hole_density_of_states_mass_mₑ": 5.1, "effective_density_of_valence_states_at_300_K_per_cm3": 2.9e+20, "valence_top_at": "zone-boundary point k = (0.5, 0.5, 0)", "distance_to_the_next_valence_band_of_its_spin_eV": 0.0}, "ground_state": {"method": "r²SCAN+U", "program": "dft", "energy_above_hull_meV_per_atom": 0, "magnetic_order": "antiferromagnetic"}, "notes_on_the_results": {"notes": ["Electrons, whose edge lies at a point near k = (0.45, 0.33, 0.45): 5.84 mₑ along b, 450 along c and over 630 along a, with a harmonic mean of 17.1. Their density-of-states mass, with all bands and valleys, is 25.1 mₑ. At the edge's own wavevector, the next band of its spin lies 0.08 eV higher. Among the states within 0.1 eV of the edge, that vertical distance falls to zero.", "Two bands of one spin meet at the valence top."], "on_the_method": {"known_error": "We have no test on magnets or on bands as narrow as its electrons', whose masses depend strongly on the functional and the U, and whose real carriers often hop as small polarons."}}, "run_times": {"this_property": ["r²SCAN+U single point with band energies, 7 runs (32 atoms, 120 k-points, spin-polarised): from 23 s (bands at 2 k-points) to 1.8 min (bands at 320 k-points) on 16 vCPUs (AMD EPYC), summing to 8.2 min.", "BoltzTraP2, band interpolation and Boltzmann transport (32 atoms, 20 bands, 708 irreducible k-points): 47 s on 4 vCPUs (Intel Xeon).", "Together these used 2.2 vCPU-hours."]}}